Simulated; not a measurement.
{"formula": "Ba3Te4O11", "space_group": "P-1", "property": "surface energy and band edges", "of": {"face": "(0 0 1)", "termination": "Te, with BaO3 at 0.49 Å beneath it as cut"}, "method": {"name": "r²SCAN on a slab, with HSE06 for the band edges that are marked so", "program": "dft", "known_error": "In our tests on ten faces, ionisation energies were on average 0.4 eV off in HSE06 and 0.8 in r²SCAN, and up to 1.1 and 1.7 too low (MgO), and seven faces' affinities 0.3 and 0.4 eV off on average, and up to 0.9 and 1.2; the surface energy is untested."}, "notes": ["The cut breaks 8.1 Ba–O (2.64 to 2.89 Å) and 2.7 Te–O (1.86 Å) bonds per nm², besides 2.7 Ba–O (3.38 Å) contacts, for the two new faces together.", "The slab is bare and stoichiometric. A learned potential (PET-OMat) chose its cut and starting positions, from which r²SCAN relaxed it, with its middle held. A reconstruction may have been missed.", "The values leave out spin–orbit coupling.", "The remaining notes are on the crystal's structure and ground state.", "The gap in r²SCAN is typically 20 to 30% too narrow, by our tests."], "caution": "Some of these results are doubtful; see the notes after them.", "structure": {"cell": {"a": 7.948, "b": 9.518, "c": 10.079, "alpha": 97.93, "beta": 110.9, "gamma": 103.06}, "sites": [["Ba", "2i", 0.1416, 0.4089, 0.1767], ["Ba", "2i", 0.2839, 0.5432, 0.6269], ["Ba", "2i", 0.3097, 0.015, 0.1131], ["Te", "2i", 0.0497, 0.7596, 0.2829], ["Te", "2i", 0.0776, 0.8773, 0.7029], ["Te", "2i", 0.4391, 0.1935, 0.5387], ["Te", "2i", 0.4716, 0.3078, 0.943], ["O", "2i", 0.0039, 0.0573, 0.1535], ["O", "2i", 0.0581, 0.6771, 0.1082], ["O", "2i", 0.0657, 0.602, 0.3721], ["O", "2i", 0.1474, 0.2787, 0.4129], ["O", "2i", 0.2097, 0.7601, 0.8051], ["O", "2i", 0.264, 0.3518, 0.8104], ["O", "2i", 0.334, 0.8658, 0.3606], ["O", "2i", 0.4, 0.3156, 0.1], ["O", "2i", 0.405, 0.1023, 0.8787], ["O", "2i", 0.4612, 0.6075, 0.3608], ["O", "2i", 0.4817, 0.2069, 0.372]], "relaxed_in": "r²SCAN", "starting_structure": "a measured one from the Crystallography Open Database", "slab": {"atoms": 108, "thickness_A": 27.4, "surface_cell": {"a": 7.95, "b": 9.52, "gamma": 103.1}}}, "values": {"surface_energy_J_per_m2": 0.45, "ionisation_energy_eV": 5.18, "electron_affinity_eV": 1.5, "ionisation_energy_hse06_eV": 5.7, "electron_affinity_hse06_eV": 1.24, "gap_at_face_eV": 3.68, "tensile_surface_stress_averaged_over_directions_N_per_m": 0.2, "outer_atoms_move_out_from_slab_middle_A": {"Te": 0.12}}, "ground_state": {"method": "r²SCAN", "program": "dft", "energy_above_hull_meV_per_atom": 0, "magnetic_order": "none"}, "notes_on_the_results": {"notes": ["Relaxing forms new Te–O bonds of 1.85 Å in place of severed ones.", "It moves O atoms by up to 1.9 Å, so the values are of a face that has rearranged, and may no longer end as it was cut.", "Another cut of this face gives 0.45 J/m²."]}, "run_times": {"this_property": ["The learned potential PET-OMat, first guess at the structure, which DFT may not use (36 atoms): 11 s on 4 vCPUs (AMD EPYC).", "The learned potential PET-OMat, screening and relaxations of candidate slabs, 4 runs: from 3.1 min (at most 128 atoms, 1 face) to 12 min (at most 128 atoms, 12 faces) on 16 vCPUs (AMD EPYC), summing to 24 min.", "r²SCAN relaxation in a fixed cell, 10 runs (6 k-points, cell with vacuum): from 52 s (72 atoms, 12 steps) to 2.6 min (108 atoms, 11 steps) on 16 vCPUs (AMD EPYC), summing to 16 min.", "r²SCAN single point, 17 runs: from 12 s (36 atoms, 18 k-points) to 85 s (108 atoms, 9 k-points, cell with vacuum) on 16 vCPUs (AMD EPYC), summing to 10 min.", "r²SCAN single point with band energies, 6 runs: from 10 s (36 atoms, 12 k-points, bands at 1 k-point) to 3.3 min (108 atoms, 6 k-points, bands at 17 k-points, cell with vacuum) on 16 vCPUs (AMD EPYC), summing to 13 min.", "HSE06 single point with band energies (36 atoms, 12 k-points, bands at 4 k-points): 36 s on 32 vCPUs (AMD EPYC).", "HSE06 single point, 4 runs (72 atoms, 4 k-points, cell with vacuum): 2.3 to 3.4 min each on 16 vCPUs, summing to 11 min.", "Together these used 20 vCPU-hours.", "These runs were for 5 cuts of its faces together."]}}